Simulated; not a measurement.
{"formula": "Zr2Cu2In", "space_group": "P4_2/mnm", "property": "vacancy", "of": {"defect": "In vacancy", "ends_as": "Cu on In's site beside a vacancy of Cu", "charge": 0}, "method": {"name": "r²SCAN supercell, relaxed in a fixed cell", "program": "dft", "known_error": "In 25 pure metals the vacancy's energy was 0.3 eV from the measured one on average and up to 1.1 eV off; no alloy or metallic compound was checked, and of magnetic compounds only two oxides, whose O vacancies were 0.3 and 0.9 eV too high."}, "notes": ["It is in a ferromagnetic supercell of 60 atoms that repeats every 9.9 Å.", "In the compound the chemical potential of In is at most its element's, and wherever it is lower, the vacancy costs less by as much."], "caution": "The crystal's structure or ground state is in some doubt; see the notes after the results.", "structure": {"cell": {"a": 7.221, "c": 6.842}, "sites": [["Zr", "4f", 0.1512, 0.1512, 0], ["Zr", "4g", 0.3079, 0.6921, 0], ["Cu", "8j", 0.3772, 0.3772, 0.2019], ["In", "4d", 0, 0.5, 0.25]], "relaxed_in": "r²SCAN", "starting_structure": "a calculated one from the Open Quantum Materials Database"}, "values": {"formation_energy_with_its_atom_put_in_its_element_eV": 2.66, "the_same_with_no_atom_moved_eV": 3.59, "element_as": "tetragonal In (space group I4/mmm)", "change_of_net_moment_muB": 0.5}, "ground_state": {"method": "r²SCAN", "program": "dft", "energy_above_hull_meV_per_atom": 0, "magnetic_order": "ferromagnetic", "kind_of_order_is_decided_in_this_method": false}, "notes_on_the_results": {"notes": ["Relaxing moves the nearest atoms: 4 Cu by 0.01 to 2.73 Å inwards; 8 Zr by 0.03 to 0.21 Å inwards; 2 In by 0.02 Å outwards on average. One Cu atom moves into the empty site and leaves its own, so the defect is an antisite beside a vacancy of Cu. The distances that shorten by 0.4 Å or more, to under 3.6 Å, are 1 Cu–Zr from 5.16 to 2.96 Å, 2 Cu–Zr from 5.59 to 3.01 Å, 1 Cu–Zr from 5.30 to 3.10 Å, 1 Cu–Cu from 5.73 to 2.73 Å, 2 Cu–Cu from 4.10 to 2.83 Å, 1 Cu–In from 4.72 to 3.42 Å and 1 more, which may include new bonds.", "A learned potential (PET-OMat) gave DFT its first guess. It also pushed the atoms around this vacancy to look for other minima, and the lowest that it reached in that way led DFT to the form that counts. Such a search can miss a still lower one. Also relaxed: the same site from its first guess, 0.83 eV higher (its largest move is Zr's 0.10 Å). That comparison is only on the relaxation's coarser k-points.", "The remaining notes are on the crystal's structure and ground state.", "The magnetic order is undecided, since the lowest states are too close to rank with confidence. DFT often gives a metal weak moments that the real one lacks, so this one's may not be real."]}, "run_times": {"this_property": ["The learned potential PET-OMat, relaxations of a supercell with a vacancy (59 atoms, 1 defect position): 33 s on 16 vCPUs (AMD EPYC).", "r²SCAN relaxation in a fixed cell, 3 runs (18 k-points, spin-polarised, 4 steps): from 2.9 min (60 atoms) to 3.4 min (59 atoms) on 16 vCPUs (AMD EPYC), summing to 9.6 min.", "r²SCAN single point, 3 runs (spin-polarised): from 1.7 min (20 atoms, 432 k-points) to 13 min (59 atoms, 144 k-points) on 16 vCPUs (AMD EPYC), summing to 17 min.", "r²SCAN single point (20 atoms, 54 k-points, spin-polarised): 36 s on 4 vCPUs (AMD EPYC).", "Together these used 7.4 vCPU-hours.", "Its runs, timed or not, include those on the perfect crystal, but not any shared ones behind its element's energy."]}}